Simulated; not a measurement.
{"formula": "CoSc7Br12", "space_group": "R-3", "property": "pair of antisites", "of": {"defect": "Co and Sc on each other's sites", "ends_as": "another defect, in which an exchanged atom lies far from the site that it was given", "charge": 0}, "method": {"name": "r²SCAN+rVV10 supercell, relaxed in a fixed cell", "program": "dft", "known_error": "It wasn't checked against measurement; in our tests larger cells changed it by up to 0.52 eV, and may change it by more where the two atoms aren't neighbours or leave their sites."}, "notes": ["Two nearby atoms of unlike elements, from among Co and Sc, were exchanged in a supercell of 60 atoms that repeats every 10.2 Å, and all atoms were relaxed in the fixed cell.", "Only the neutral defect was calculated, though in a crystal with a gap a charged one may cost less.", "An element's sites are numbered in the order in which the structure lists them."], "caution": "Some of these results are doubtful; see the notes after them.", "structure": {"cell": {"a": 13.754, "c": 9.57}, "sites": [["Co", "3a", 0, 0, 0], ["Sc", "3b", 0, 0, 0.5], ["Sc", "18f", 0.0444, 0.1609, 0.8593], ["Br", "18f", 0.0198, 0.5874, 0.6587], ["Br", "18f", 0.0501, 0.1761, 0.3383]], "relaxed_in": "r²SCAN+rVV10", "starting_structure": "a calculated one from the Materials Project"}, "values": {"energy_to_exchange_two_nearby_atoms_eV": 6.14}, "ground_state": {"method": "r²SCAN+rVV10", "program": "dft", "energy_above_hull_meV_per_atom": 0, "magnetic_order": "none"}, "notes_on_the_results": {"notes": ["The cheapest pair that stays exchanged is Co–Sc1 (4.78 Å), whose exchange takes 6.14 eV.", "The exchanged Sc ends 1.6 Å and the exchanged Co ends 1.8 Å from the site that it was given, so the energy is that of what the swap turns into, and not of a plain pair of antisites. The distances that shorten by 0.4 Å or more, to under 3.6 Å, are 1 Co–Sc from 3.97 to 2.35 Å, 1 Co–Sc from 4.78 to 2.43 Å, 1 Br–Sc from 4.99 to 2.61 Å, 1 Co–Sc from 3.97 to 2.69 Å, 2 Br–Sc from 3.89 to 2.77 Å, 1 Br–Sc from 3.88 to 2.87 Å and 5 more, which may include new bonds. In all, 3 Sc, 1 Co and 1 Br move by 0.7 to 3.0 Å.", "The crystal's gap in r²SCAN+rVV10 is 0.22 eV, and the swap leaves 2.0 electrons in it, about 0.1 eV above the valence band.", "A learned potential (PET-OMat) gave DFT its first guesses. It also pushed the atoms around this pair to look for other minima, and the lowest that it reached in that way led DFT to the form that counts. Also relaxed: Co–Sc2 (6.32 Å) from a pushed guess, 0.34 eV higher; Co–Sc1 (4.78 Å) from its first guess, 1.33 eV higher; Co–Sc2 (6.32 Å) from its first guess, 1.55 eV higher. Co–Sc2 (2.39 Å) doesn't count, since on relaxing one of the two atoms goes back to its own site. But the exchange of Co–Sc2 (2.39 Å) then leaves another defect, with an atom of Co 2.8 Å from the nearest Co site. That takes only about 4.5 eV, on the relaxation's k-points and with no further check, so the crystal may disorder more easily than its swap suggests.", "The remaining notes are on the crystal's structure and ground state.", "In r²SCAN+rVV10, a gap as narrow as this crystal's is often half the real one, or less."]}, "run_times": {"this_property": ["The learned potential PET-OMat, relaxations of a supercell with an antisite pair, 2 runs (60 atoms): 60 s (2 defect positions) and 68 s (1 defect position) on 16 vCPUs.", "r²SCAN+rVV10 relaxation in a fixed cell, 11 runs (60 atoms, 8 k-points): from 56 s (5 steps) to 6.8 min (spin-polarised, 17 steps) on 16 vCPUs (AMD EPYC), summing to 34 min.", "r²SCAN+rVV10 single point, 9 runs: from 21 s (20 atoms, 108 k-points) to 4.8 min (60 atoms, 36 k-points, spin-polarised) on 16 vCPUs, summing to 17 min.", "r²SCAN+rVV10 single point (20 atoms, 24 k-points): 33 s on 4 vCPUs (AMD EPYC).", "Together these used 14 vCPU-hours.", "Its runs, timed or not, include those on the perfect crystal."]}}